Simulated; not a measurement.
{"formula": "Co3V(PO4)4", "space_group": "Pm", "property": "refractive index and optical absorption", "method": {"name": "r²SCAN+U by independent particles, moved to HSE06's gap, without excitons, local fields, phonons or spin–orbit coupling", "program": "dft", "known_error": "We have no test on magnets, and in our tests on 54 other crystals with direct gaps over 1.2 eV, it missed the refractive index measured below the gap by 3% on average."}, "notes": ["HSE06 can hold up moments and open a false gap in a compound that is really a metal, as many with one d electron or a mixed valence are.", "The onsets share the error of HSE06's gap. In our tests on 44 magnetic insulators of 3d metals, HSE06 missed the measured gap, mostly an edge of absorption, by 0.7 eV on average, and was usually too wide.", "Coordinates of k are in the reciprocal axes of the conventional cell.", "The remaining notes are on the crystal's structure and ground state.", "In our tests on oxides, the gap in r²SCAN with a U missed measured ones by 0.5 eV on average, and was about as often too wide as too narrow.", "r²SCAN+U can choose the wrong magnetic order, or give one to a crystal that really has none."], "caution": "Some of these results are doubtful; see the notes after them.", "values": {"refractive_index_at_long_wavelengths": 2.07, "electronic_permittivity": 4.29, "refractive_index_at_589_nm": 2.24, "refractive_index_at_589_nm_by_polarisation": {"at 37° from a": 2.16, "along b": 2.23, "at 38° from c": 2.34}, "birefringence_at_long_wavelengths": 0.299, "birefringence_at_589_nm": 0.178, "abbe_number": null, "onset_of_direct_absorption_at_1_per_μm_eV": 1.63, "onset_above_band_gap_eV": 0.21, "onset_of_direct_absorption_at_10_per_μm_eV": 1.66, "direct_absorption_at_589_nm_per_μm": 2.7, "efficiency_of_an_ideal_solar_cell_0.5_μm_thick_by_direct_absorption_percent": 23.9}, "structure": {"cell": {"a": 4.78, "b": 5.791, "c": 9.737, "beta": 91.52}, "sites": [["Co", "1a", 0, 0, 0], ["Co", "1a", 0.4108, 0, 0.5078], ["Co", "1b", 0.5277, 0.5, 0.0488], ["V", "1b", 0.9307, 0.5, 0.5476], ["P", "1a", 0.5573, 0, 0.1809], ["P", "1a", 0.8743, 0, 0.6846], ["P", "1b", 0.0712, 0.5, 0.8702], ["P", "1b", 0.3434, 0.5, 0.3698], ["O", "1a", 0.1853, 0, 0.6724], ["O", "1a", 0.2422, 0, 0.1513], ["O", "1a", 0.6194, 0, 0.3318], ["O", "1a", 0.7983, 0, 0.838], ["O", "1b", 0.1213, 0.5, 0.7113], ["O", "1b", 0.3011, 0.5, 0.2169], ["O", "1b", 0.6572, 0.5, 0.4096], ["O", "1b", 0.7588, 0.5, 0.8872], ["O", "2c", 0.1893, 0.298, 0.4434], ["O", "2c", 0.2255, 0.2937, 0.9384], ["O", "2c", 0.7025, 0.2078, 0.1055], ["O", "2c", 0.7299, 0.2116, 0.6128]], "relaxed_in": "r²SCAN+U (U = 2.3 eV on Co and 1 eV on V)", "starting_structure": "a calculated one from the Alexandria database"}, "ground_state": {"method": "r²SCAN+U", "program": "dft", "energy_above_hull_meV_per_atom": 78, "magnetic_order": "ferrimagnetic", "kind_of_order_is_decided_in_this_method": false}, "notes_on_the_results": {"notes": ["Every transition is moved up by 0.95 eV, which makes the least direct gap 1.63 eV, as in HSE06. The band gap in HSE06 is 1.42 eV, and without a phonon or the flip of a spin nothing is absorbed between the two.", "The transition across r²SCAN+U's least direct gap, at the zone-boundary point k = (0.5, 0, 0), is weak: its Kane energy 2|p|²/m is 0.02 eV, as a mean over polarisations. No transition at that point up to 3.0 eV higher has a mean Kane energy of 1 eV. But absorption is strong just above that gap, so the transition across the least direct gap doesn't describe the edge.", "Some polarisation reaches 1 per μm at 1.63 eV, and each has done so by 1.79 eV. But they don't all reach it at once until 2.08 eV.", "Up to 9 eV, the mean ε₂, smoothed by 0.1 eV, has peaks of 1.9 at 1.7 eV, 1.3 at 2.3 eV, 2.8 at 3.6 eV and 2.7 at 4.6 eV.", "Light of 589 nm lies above the direct gap, so the index there is the real part of a complex one, which we haven't tested and which can change fast with the wavelength. The mean index rises by 0.2684 from 656 to 486 nm, for an Abbe number of 4.6, which doesn't count, since the crystal absorbs at or near those wavelengths.", "Sunlight (AM1.5G) offers 32.0 mA/cm² above the band gap of 1.42 eV, of which a film 500 nm thick on a mirror, with no reflection at its front, absorbs 23.3 by direct transitions. With only the radiative loss of a perfect absorber with that gap, a film's efficiency would be 23.9%. That is as uncertain as the absorption near the edge.", "The shift exceeds the gap that it corrects, so the strength of the absorption near the edge is uncertain. Where that absorption is strong, the index is uncertain too, even at long wavelengths. In a magnet one shift for all transitions is crude, and those within an ion's own shell, which colour many such crystals, are missing."]}, "run_times": {"this_property": ["HSE06 single point with band energies (24 atoms, 30 k-points, bands at 7 k-points, spin-polarised): 2.4 min on 16 vCPUs (AMD EPYC).", "r²SCAN+U single point with independent-particle optics (24 atoms, 168 k-points, 84-point k-mesh for the optics, 174 bands, k·p interpolation between the k-points, spin-polarised): 2.4 min on 16 vCPUs (AMD EPYC).", "r²SCAN+U single point with independent-particle optics (24 atoms, 168 k-points, 1 k-point for the optics, 50 empty bands, spin-polarised): 2.9 min on 16 vCPUs (AMD EPYC).", "Together these used 2.0 vCPU-hours."]}}